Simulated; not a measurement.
{"formula": "CH3CeO7S", "space_group": "P4_3", "property": "refractive index and optical absorption", "method": {"name": "r²SCAN+U by independent particles, moved to HSE06's gap, without excitons, local fields, phonons or spin–orbit coupling", "program": "dft", "known_error": "We have no test on magnets, and in our tests on 54 other crystals with direct gaps over 1.2 eV, it missed the refractive index measured below the gap by 3% on average."}, "notes": ["Spin–orbit coupling, which is left out, splits a partly filled f shell, and may change the gap and this spectrum markedly.", "The onsets share the error of HSE06's gap. We have no test on such magnets, and in our tests on 44 magnetic insulators of 3d metals HSE06 missed the measured gap by 0.7 eV on average.", "The remaining notes are on the crystal's structure and ground state.", "In our tests on UO₂, CeO₂ and CeF₃, the gap in r²SCAN+U was about 1 to 3 eV too narrow (against the measured gaps in Chen and Kaltsoyannis, J. Phys. Chem. C 126, 11426, 2022; Lukens et al., Chemical Science, 2023; and Itoh et al., Journal of Luminescence, 2009).", "r²SCAN+U can choose the wrong magnetic order, or give one to a crystal that really has none."], "caution": "Some of these results are doubtful; see the notes after them.", "structure": {"cell": {"a": 6.983, "c": 11.774}, "sites": [["Ce", "4a", 0.11, 0.3594, 0], ["H", "4a", 0.0098, 0.8434, 0.9582], ["H", "4a", 0.1743, 0.5952, 0.7734], ["H", "4a", 0.3745, 0.5373, 0.8188], ["C", "4a", 0.0961, 0.8496, 0.0359], ["S", "4a", 0.2502, 0.3865, 0.3087], ["O", "4a", 0.0117, 0.8538, 0.3239], ["O", "4a", 0.1298, 0.3396, 0.2096], ["O", "4a", 0.1309, 0.4626, 0.4009], ["O", "4a", 0.1403, 0.6968, 0.0856], ["O", "4a", 0.2113, 0.6541, 0.5993], ["O", "4a", 0.2426, 0.5621, 0.8424], ["O", "4a", 0.3943, 0.5345, 0.2767]], "relaxed_in": "r²SCAN+U (U = 1 eV on Ce)", "starting_structure": "a measured one from the Crystallography Open Database"}, "values": {"refractive_index_at_long_wavelengths": 1.61, "electronic_permittivity": 2.59, "refractive_index_at_589_nm": 1.62, "refractive_index_at_589_nm_by_polarisation": {"across c": 1.63, "along c": 1.61}, "birefringence_at_long_wavelengths": 0.019, "birefringence_at_589_nm": 0.02, "abbe_number": 78, "onset_of_direct_absorption_at_1_per_μm_eV": 5.39, "onset_above_band_gap_eV": 0.73, "onset_of_direct_absorption_at_10_per_μm_eV": 7.23, "direct_absorption_at_589_nm_per_μm": 0, "efficiency_of_an_ideal_solar_cell_0.5_μm_thick_by_direct_absorption_percent": 0.0}, "ground_state": {"method": "r²SCAN+U", "program": "dft", "energy_above_hull_meV_per_atom": 42, "magnetic_order": "ferromagnetic", "kind_of_order_is_decided_in_this_method": false}, "notes_on_the_results": {"notes": ["Every transition is moved up by 2.63 eV, which makes the least direct gap 4.66 eV, as in HSE06. That is also its band gap.", "The transition across r²SCAN+U's least direct gap, at M, is forbidden or nearly so: its Kane energy 2|p|²/m is under 0.01 eV. No transition at that point up to 3.0 eV higher has a mean Kane energy of 1 eV.", "Direct absorption that is under 1 per μm, but can still matter in a thick piece, begins at the least direct gap of 4.66 eV.", "Some polarisation reaches 1 per μm at 5.38 eV, but from 6.41 to 6.86 eV none does, and only at 6.89 eV do they all. By axis, it is first reached at 5.38 eV across c and 6.87 eV along c. In between, the strongest absorption falls back to 0.00 per μm, at 5.68 eV.", "Up to 12 eV, the mean ε₂, smoothed by 0.1 eV, has peaks of 0.40 at 7.3 eV and 1.6 at 9.7 eV.", "The shift exceeds the gap that it corrects, so the strength of the absorption near the edge is uncertain. Where that absorption is strong, the index is uncertain too, even at long wavelengths. In a magnet one shift for all transitions is crude, and those within an ion's own shell, which colour many such crystals, are missing. r²SCAN+U misplaces the f levels of Ce, so the transitions from or to them are unreliable.", "A weaker band lies below the main absorption, and the onset at 1 per μm may be either's.", "The remaining notes are on the crystal's structure and ground state.", "The magnetic order is undecided, since the lowest states are too close to rank with confidence."]}, "run_times": {"this_property": ["HSE06 single point with band energies (52 atoms, 18 k-points, bands at 4 k-points, spin-polarised): 19 min on 32 vCPUs (AMD EPYC).", "r²SCAN+U single point with independent-particle optics, 2 runs (52 atoms, 64 k-points, spin-polarised): 4.9 min (1 k-point for the optics, 117 empty bands) and 33 min (182 empty bands, k·p interpolation between the k-points) on 16 vCPUs (AMD EPYC).", "Together these used 20 vCPU-hours."]}}